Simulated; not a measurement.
{"formula": "SrCo6As4", "space_group": "P-6m2", "property": "electric field gradients and quadrupole couplings", "method": {"name": "r²SCAN", "program": "dft", "known_error": "In our tests on 74 crystals, none a known magnet or with a U, 83 quadrupole couplings lay typically 10% from the measured ones, but small ones can be far off, and in four salts with nearly degenerate d orbitals Fe's Mössbauer splittings were mostly 1.6 to 3 times too large."}, "notes": ["The gradients are for atoms at rest. Vzz is the tensor's principal value of largest size. A coupling is the size of eQVzz/h, for the isotope's tabulated quadrupole moment Q (Stone, IAEA, INDC(NDS)-0833, 2021). A site's number counts its element's sites in the structure's order.", "The remaining notes are on the crystal's structure and ground state.", "r²SCAN puts the magnetic metals Cr, Fe and Co too low in energy beside many of their compounds, so one that has been made can seem unstable, most of all where that element is among its competing phases.", "r²SCAN can give a metal moments that are too large, or that the real one lacks, and can choose the wrong order."], "caution": "Some of these results are doubtful; see the notes after them.", "structure": {"cell": {"a": 6.846, "c": 3.767}, "sites": [["Sr", "1a", 0, 0, 0], ["Co", "3j", 0.5392, 0.4608, 0], ["Co", "3k", 0.2092, 0.7908, 0.5], ["As", "1c", "1/3", "2/3", 0], ["As", "3k", 0.8115, 0.1885, 0.5]], "relaxed_in": "r²SCAN", "starting_structure": "a calculated one from the Open Quantum Materials Database"}, "values": {"sites": {"Sr": {"Vzz_1e21_V_per_m2": -3.25, "asymmetry": 0.06, "isotope": "87Sr", "quadrupole_coupling_size_MHz": 23.9, "highest_NQR_line_MHz": 3.99}, "Co1": {"Vzz_1e21_V_per_m2": 2.54, "asymmetry": 0.85, "isotope": "59Co", "quadrupole_coupling_size_MHz": 25.7, "highest_NQR_line_MHz": 5.09}, "Co2": {"Vzz_1e21_V_per_m2": -1.9, "asymmetry": 0.46, "isotope": "59Co", "quadrupole_coupling_size_MHz": 19.3, "highest_NQR_line_MHz": 4.04}, "As1": {"Vzz_1e21_V_per_m2": -1.78, "asymmetry": 0.54, "Vzz_axis": "along c", "isotope": "75As", "quadrupole_coupling_size_MHz": 13.4, "highest_NQR_line_MHz": 7.0}, "As2": {"Vzz_1e21_V_per_m2": 4.73, "asymmetry": 0.56, "Vzz_axis": "at right angles to c", "isotope": "75As", "quadrupole_coupling_size_MHz": 35.6, "highest_NQR_line_MHz": 18.7}}}, "ground_state": {"method": "r²SCAN", "program": "dft", "energy_above_hull_meV_per_atom": 131, "magnetic_order": "antiferromagnetic"}, "notes_on_the_results": {"notes": ["By Löwdin's projections, As1's p orbital along the axis of Vzz holds 1.30 electrons, and the two across it 1.30 each on average; As2's p orbital along the axis of Vzz holds 1.16 electrons, and the two across it 1.29 each on average. These counts move charge from anions to cations, so they compare only between sites with like neighbours, and to about 0.03 electron. In our tests an imbalance of under 0.2 electron followed the gradient poorly.", "At Sr, Co1 and Co2, a coarser mesh of k-points may change the gradient by up to a quarter, or by 0.04 × 10²¹ V/m² where it is small.", "The gradients are those of the magnetic state, whose order, uneven filling of the orbitals or slight distortion can give a site a gradient or an asymmetry that the structure's symmetry forbids. Where it makes a site's atoms differ, the largest is given. Vzz runs from +4.37 to +4.73 at As2, from +2.01 to +2.54 at Co1 and from −1.90 to +1.53 at Co2. An NQR line leaves out the hyperfine field of that order, which would split it.", "Where the asymmetry is near 1, Vzz's sign and axis say little."]}, "run_times": {"this_property": ["r²SCAN single point with electric field gradients, 2 runs (22 atoms, spin-polarised): 2.8 min (270 k-points) and 7.5 min (616 k-points) on 16 vCPUs (Intel Xeon).", "r²SCAN single point (22 atoms, 416 k-points, spin-polarised): 2.7 min on 16 vCPUs (AMD EPYC).", "Together these used 3.4 vCPU-hours."]}}